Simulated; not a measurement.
{"formula": "Gd3MgAlS7", "space_group": "P6_3", "property": "orbital make-up of the electronic states", "method": {"name": "r²SCAN, with Löwdin's projections of the states", "program": "our DFT code", "known_error": "In our tests on 61 crystals, our DFT code and VASP agreed within 0.05 eV on a centre and 1 point on a share nine times in ten, but another choice of orbitals often changes a share by 10 to 60% of itself, and typically moves a centre by 0.1 eV, or by 0.3 for an early metal's d and 0.7 for a metal's p."}, "notes": ["Our DFT code projects the states on free atoms' orbitals, made orthogonal by Löwdin's method, and our own script averages over energy, so counts and shares are approximate.", "A shell's centre is the mean energy of the middle 80% of its filled states, over all its element's atoms, and its marks are the means around their 10% and 90% points. Its count includes its share of the bonds, so a formally empty shell has one too.", "r²SCAN puts Gd's filled 4f states about 3 eV too high, and its empty ones too low.", "Energies are from the valence-band top, and states are counted down to −12 eV, or −17 for Gd 5d, Al 3p and S 3p. A shell may have gaps between its marks, so its centre is a mean and needn't be a level. Weight in a distant band can pull a mark far out, and the centre too.", "The shares of the highest filled and the lowest empty state are means over any states that are degenerate with them. Those within 0.3 eV can differ, since a flatter band nearby can outweigh that state.", "The rest of the states lies in shells that aren't named, such as most elements' outer s, or in no orbital, as between the atoms. Most metals' empty p shells aren't projected on, so their neighbours' counts and shares take in part of that weight.", "The d shell of Gd is wide enough to take in part of the neighbours' states, so its weight in the filled states can be too high.", "These states are calculated without spin–orbit coupling, which would split Gd 4f.", "The remaining notes are on the crystal's structure and ground state.", "The gap in r²SCAN is typically 20 to 30% too narrow, by our tests.", "r²SCAN can choose the wrong magnetic order, or give one to a crystal that really has none."], "caution": "The crystal's structure or ground state is in some doubt; see the notes after the results.", "values": {"filled_shells": {"Gd 5d": {"electrons_per_atom": 1.7, "centre_eV": null, "lower_mark_eV": null, "upper_mark_eV": -1.0}, "Gd 4f": {"electrons_per_atom": 7.1, "centre_eV": -4.44, "lower_mark_eV": -4.5, "upper_mark_eV": -4.4}, "Al 3p": {"electrons_per_atom": 1.6, "centre_eV": null, "lower_mark_eV": null, "upper_mark_eV": -1.7}, "S 3p": {"electrons_per_atom": 4.8, "centre_eV": -2.04, "lower_mark_eV": -3.9, "upper_mark_eV": -0.6}}, "shares_within_0.3_eV_of_the_valence_band_top_percent": {"S 3p": 93, "Gd 5d": 3, "Gd 4f": 2, "the rest": 2}, "shares_within_0.3_eV_of_the_conduction_band_bottom_percent": {"Gd 4f": 95, "Gd 5d": 2, "S 3p": 1, "the rest": 1}, "shares_of_the_highest_filled_state_percent": {"S 3p": 95, "Gd 4f": 2, "Gd 5d": 1, "the rest": 2}, "shares_of_the_lowest_empty_state_percent": {"Gd 4f": 74, "Gd 5d": 20, "S 3p": 2, "the rest": 5}}, "structure": {"cell": {"a": 9.78, "c": 6.171}, "sites": [["Gd", "6c", 0.1512, 0.38, 0], ["Mg", "2a", 0, 0, 0.3244], ["Al", "2b", "1/3", "2/3", 0.4231], ["S", "2b", "1/3", "2/3", 0.7852], ["S", "6c", 0.0946, 0.5734, 0.2696], ["S", "6c", 0.1024, 0.2413, 0.5843]], "relaxed_in": "r²SCAN", "starting_structure": "a calculated one from the Materials Project"}, "ground_state": {"method": "r²SCAN", "program": "our DFT code", "energy_above_hull_meV_per_atom": 10, "magnetic_order": "antiferromagnetic", "kind_of_order_is_decided_in_this_method": false}, "notes_on_the_results": {"notes": ["Part of Gd 5d lies far down, among the s bands, which pull its lower mark down to −11.8 eV, and can pull its centre too, which comes out at −3.48 eV, so neither is given as a value.", "Part of Al 3p lies far down, among the s bands, which pull its lower mark down to −12.0 eV, and can pull its centre too, which comes out at −6.42 eV, so neither is given as a value.", "The remaining notes are on the crystal's structure and ground state.", "The magnetic order is undecided, since the lowest states are too close to rank with confidence."]}, "run_times": {"this_property": ["Our DFT code, r²SCAN single point with density of states (24 atoms, 36 k-points, 441-point k-mesh for the density of states, spin-polarised): 22 min on 16 vCPUs (AMD EPYC)."]}}